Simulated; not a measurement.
{"formula": "Cu2(AsO4)Cl", "space_group": "P2_1/m", "property": "surface energy and band edges", "of": {"face": "(1 0 0)", "termination": "half a plane of Cu, with Cl at 0.80 Å beneath it as cut"}, "method": {"name": "r²SCAN on a slab, with HSE06 for the band edges that are marked so", "program": "dft", "known_error": "Magnets with a gap are untested, and on ten faces of other crystals ionisation energies were on average 0.8 eV too low in r²SCAN and 0.4 eV off in HSE06, and up to 1.7 and 1.1 too low."}, "notes": ["The slab was started in the crystal's magnetic order, and no other was tried at the face.", "The band edges are the crystal's own, and leave out the face's states in the gap.", "The moments are sizes, for each element's outermost atoms, however deep those lie. Each is within a sphere whose radius is about 0.4 of its atom's shortest bond, so a change in that bond at the face changes the value by that alone.", "The cut leaves half of one plane on each side, and a face that ends in a whole plane can have very different values.", "The cut breaks 9.4 Cu–Cl (2.38 to 2.82 Å) and 9.4 Cu–O (1.93 to 2.39 Å) bonds per nm², for the two new faces together.", "The slab's atoms weren't shaken in DFT, so any distortion that orders the orbitals at the face may have been missed. In our tests with a U on six faces whose ions have a choice of orbitals, shaking lowered two surface energies, by 12 and 23%.", "The slab is bare and stoichiometric. A learned potential (PET-OMat) chose its cut and starting positions, from which r²SCAN relaxed it, with its middle held. A reconstruction may have been missed.", "The remaining notes are on the crystal's structure and ground state.", "r²SCAN can choose the wrong magnetic order, or give one to a crystal that really has none."], "caution": "Some of these results are doubtful; see the notes after them.", "values": {"surface_energy_J_per_m2": 0.46, "ionisation_energy_eV": 6.53, "electron_affinity_eV": 5.76, "ionisation_energy_hse06_eV": 7.88, "electron_affinity_hse06_eV": 4.7, "gap_at_face_eV": 0.34, "empty_surface_states_below_conduction_bottom_eV": 0.44, "tensile_surface_stress_averaged_over_directions_N_per_m": 0.1, "outer_atoms_move_out_from_slab_middle_A": {"Cu": -0.96}, "moment_within_spheres_of_topmost_atoms_μB": {"Cu": 0.58}, "their_moment_within_spheres_in_the_crystal_μB": {"Cu": 0.65}}, "structure": {"cell": {"a": 5.259, "b": 6.696, "c": 6.388, "beta": 93.31}, "sites": [["Cu", "2a", 0, 0, 0], ["Cu", "2e", 0.3846, 0.25, 0.2427], ["As", "2e", 0.5369, 0.25, 0.7577], ["O", "2e", 0.3125, 0.25, 0.941], ["O", "2e", 0.3637, 0.25, 0.5335], ["O", "4f", 0.2695, 0.5453, 0.2139], ["Cl", "2e", 0.8484, 0.25, 0.2263]], "relaxed_in": "r²SCAN", "starting_structure": "a calculated one from the Materials Project", "slab": {"atoms": 96, "thickness_A": 15.8, "surface_cell": {"a": 6.7, "b": 12.78, "gamma": 90.0}}}, "ground_state": {"method": "r²SCAN", "program": "dft", "energy_above_hull_meV_per_atom": 34, "magnetic_order": "antiferromagnetic"}, "notes_on_the_results": {"notes": ["Relaxing moves Cu atoms by up to 1.1 Å, so the values are of a face that has rearranged, and may no longer end as it was cut.", "Another cut of this face, which the learned potential puts about as low or lower, wasn't calculated to the end or failed a check.", "The remaining notes are on the crystal's structure and ground state.", "Without a U, the gap in r²SCAN of a compound with moments on an open d shell can be several times too narrow."]}, "run_times": {"this_property": ["The learned potential PET-OMat, first guess at the structure, which DFT may not use (32 atoms): 12 s on 4 vCPUs (AMD EPYC).", "The learned potential PET-OMat, screening and relaxations of candidate slabs, 4 runs: from 1.8 min (at most 96 atoms, 1 face) to 12 min (at most 190 atoms, 5 faces) on 16 vCPUs, summing to 26 min.", "r²SCAN relaxation in a fixed cell, 10 runs (spin-polarised, cell with vacuum): from 95 s (64 atoms, 8 k-points, 5 steps) to 28 min (160 atoms, 10 k-points, 11 steps) on 16 vCPUs, summing to 77 min.", "r²SCAN single point, 19 runs (spin-polarised): from 22 s (32 atoms, 105 k-points) to 15 min (96 atoms, 55 k-points, cell with vacuum) on 16 vCPUs (AMD EPYC), summing to 82 min.", "HSE06 single point with band energies (32 atoms, 16 k-points, bands at 4 k-points, spin-polarised): 69 s on 16 vCPUs (AMD EPYC).", "r²SCAN single point with band energies, 5 runs (spin-polarised): from 9 s (32 atoms, 16 k-points, bands at 1 k-point) to 19 min (96 atoms, 55 k-points, bands at 22 k-points, cell with vacuum) on 16 vCPUs (AMD EPYC), summing to 40 min.", "HSE06 single point, 4 runs (spin-polarised, cell with vacuum): from 11 min (64 atoms, 6 k-points) to 17 min (96 atoms, 4 k-points) on 16 vCPUs (AMD EPYC), summing to 54 min.", "Together these used 75 vCPU-hours.", "These runs were for 5 cuts of its faces together."]}}